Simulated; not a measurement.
{"formula": "La3ZnGaSe7", "space_group": "P6_3", "property": "point defect", "of": {"defect": "Mg on La's site"}, "method": {"name": "r²SCAN+rVV10 supercell at one k-point, searched from several starting structures in PBEsol, corrected for its size, and set against HSE06's band edges", "program": "VASP 6.6.1, with our DFT code for the band edges and the permittivity, and pydefect 0.10.1 for the correction", "known_error": "Twenty-four acceptors' levels were 0.26 eV from measured ones on average, and mostly too deep, and localised holes were up to 0.8 eV too deep; formation energies were 0.5 eV off for Schottky and Frenkel pairs, nearly all in halides, and a like calculation of neutral oxygen vacancies was 0.8 eV off."}, "notes": ["Charges from +1 to −1 were calculated, in a supercell of 48 atoms whose images lie 10.6 Å apart. There, at one mean-value k-point, away from Γ, VASP relaxed ten defect structures with PBEsol, and then, with r²SCAN+rVV10, the best at each charge that the defect held. A relaxation stops, often at its first step in the second functional, once it is predicted to gain under 4 meV more in the first or 8 meV in the second, and that gain is counted. One that runs out of steps may have up to 50 meV left. The size correction (after Kumagai and Oba) uses a static permittivity of 15.5 to 16.6 by axis.", "The remaining notes are on the crystal's structure and ground state.", "The gap in r²SCAN+rVV10 is typically 20 to 30% too narrow, by our tests."], "caution": "Some of these results are doubtful; see the notes after them.", "structure": {"cell": {"a": 10.616, "c": 6.366}, "sites": [["La", "6c", 0.1458, 0.3744, 0], ["Zn", "2a", 0, 0, 0.4359], ["Ga", "2b", "1/3", "2/3", 0.5872], ["Se", "2b", "1/3", "2/3", 0.2146], ["Se", "6c", 0.0934, 0.5736, 0.7328], ["Se", "6c", 0.1007, 0.2547, 0.4677]], "relaxed_in": "r²SCAN+rVV10", "starting_structure": "a guess, made by putting other elements into another crystal's structure, and relaxing or resizing it with learned potentials"}, "values": {"host_band_gap_eV": 2.45, "stable_charges": [0, -1], "further_charges_may_be_stable": true, "transition_levels": [{"charges": "0/-1", "above_valence_band_eV": 0.45, "below_conduction_band_eV": 2.0, "kind": "hole localised at the defect"}], "formation_energy_with_fermi_level_at_valence_band_top_eV": {"0": 1.83, "-1": 2.28}, "formation_energy_with_fermi_level_in_mid_gap_eV": 1.05, "growth_for_these_energies": {"favours_the_defect": "most", "chemical_potentials_from_elements_at_0_K_eV": {"Mg": -2.68, "La": -5.17}, "in_equilibrium_with": ["solid ZnSe from the Materials Project", "solid ZnGa₂Se₄ from the Materials Project", "solid La₁₀Se₁₉ from the Materials Project", "solid La₃MgGaSe₇ (structure by analogy)"]}, "unpaired_electrons": {"0": 1, "-1": 0}, "capture_of_a_carrier": {"charge_before": 0, "captures": "electron", "zero_phonon_line_eV": 2.01, "relaxation_energy_eV": 0.32, "mean_phonon_energy_meV": 21, "huang_rhys_factor": 15.5, "classical_barrier_to_nonradiative_capture_eV": 2.18, "emission_peak_if_radiative_eV": 1.68, "emission_width_at_300_K_eV": 0.31}}, "ground_state": {"method": "r²SCAN+rVV10", "program": "our DFT code", "energy_above_hull_meV_per_atom": 0, "magnetic_order": "none"}, "notes_on_the_results": {"notes": ["Aligned by the mean electrostatic potential, HSE06's valence-band top lies 0.23 eV below r²SCAN+rVV10's, and its conduction-band bottom 0.21 eV above r²SCAN+rVV10's, whose gap is 2.01 eV with the supercell's settings. Unless it is said below, a deep level stays put while those edges move, so its depth changes by that edge's shift.", "At the level (0/−1) the hole is localised on a single Se (one with 1 Ga and 2 La neighbours). Its energy is taken from the orbital that it empties, in the distorted cell with that orbital filled, since r²SCAN would spread it out, and moves with the valence-band top from r²SCAN to HSE06. It isn't known whether the defect can turn positive, since no starting structure put a second hole into the first one's distortion.", "At a charge of −1, it has 5 Se at 2.65 to 2.90 Å, where La had 8 Se at 2.98 to 3.57 Å and 1 Zn at 3.49 Å (of which 1 Zn is now 3.76 Å away and 3 Se are now 3.61 to 4.21 Å away), and lies 0.7 Å off the site. At a charge of 0 the defect has the localised hole. 52% of its orbital is on one Se, with 8% on another Se nearby. The first Se's bond to Ga, of 2.37 Å, lengthens by 0.07 Å, and its 2 bonds to La, of 2.95 to 3.20 Å, lengthen by between 0.03 and 0.12 Å. The Se moves 0.29 Å relative to those neighbours.", "At a charge of 0 the defect can capture an electron from the conduction-band bottom, which frees 2.01 eV. The atoms then move, by 4.2 amu^½ Å in mass-weighted distance, and give 0.32 eV to phonons, so the emission peaks at 1.68 eV. Of that relaxation, 0.11 eV is the correction for the cell's size, mostly for the ions' polarisation beyond it. The motion and its forces are only those within the cell. By the forces that set off that motion, the phonons' mean energy is 21 meV, and so the Huang–Rhys factor is 16. That makes the band 0.19 eV wide at half its height in the cold, and 0.31 eV at 300 K. The two states' parabolas cross 2.2 eV up, which is the classical barrier to capture without light. Any error in HSE06's gap passes into these energies. Stiff modes rule the phonons' mean energy, so the Huang–Rhys factor is a lower bound. In our tests in GaN, this method's emission peaks were 0.15 to 0.9 eV too low.", "Much of the conduction-band bottom lies on La, whose 4f levels r²SCAN+rVV10 misplaces, so the defect's levels are less sure than usual.", "These further numbers aren't settled. A state at a charge of +1 isn't counted, since this method can't put a further, loosely held hole on the same footing as the trapped first one. If it is counted, then by r²SCAN+rVV10's own states, at +1, 0 and −1, without the trapped one, (+1/0) lies 0.01 eV above the valence-band top. A carrier in a wide orbital is counted from its band edge there, and moves with it from r²SCAN to HSE06. The energy of so spread a hole depends on the cell. At its one k-point, the perfect crystal's highest filled level lies 0.19 eV below the valence-band top.", "With the Fermi level less than 0.17 eV below the conduction-band bottom its energy is below zero, so it would form until it had pushed the Fermi level back.", "Only the nearest neighbours are listed, so longer bonds may be left out. HSE06 often makes so wide a gap too narrow, by a few tenths of an eV or, in the widest, by over 2 eV, so levels may lie further from one edge or both than is given, and one just inside the true gap may be missed. The edges' error also passes into the formation energies of charged states, and of those with a shallow or localised carrier."]}, "run_times": {"this_property": ["Our DFT code, r²SCAN single point (24 atoms, 36 k-points): 31 s on 4 vCPUs (AMD EPYC).", "Our DFT code, r²SCAN single point (24 atoms, 96 k-points): 16 s on 16 vCPUs (AMD EPYC).", "Our DFT code, r²SCAN single point with band energies, 2 runs (24 atoms, 36 k-points): 29 s (bands at 37 k-points) and 53 s (bands at 55 k-points) on 16 vCPUs (AMD EPYC).", "Our DFT code, r²SCAN single point with band energies, 2 runs (24 atoms): 40 s (36 k-points, bands at 6 k-points) and 63 s (45 k-points, bands at 4 k-points) on 4 vCPUs.", "Our DFT code, HSE06 single point with band energies (24 atoms, 36 k-points, bands at 3 k-points): 8.3 min on 32 vCPUs (Intel Xeon).", "Our DFT code, r²SCAN DFPT Γ-point phonons, permittivity and Born charges with their ground state (24 atoms, 45 k-points, further k-points of its own for the field's response): 7.8 min on 16 vCPUs (Intel Xeon).", "pydefect, finite-size charge corrections, 20 runs: 2 to 3 s each on 4 vCPUs (AMD EPYC), summing to 50 s.", "Its runs, timed or not, include those on the perfect crystal, and any on an element, but not those behind its hull of competing phases."]}}